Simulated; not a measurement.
{"formula": "HfMo2O8", "space_group": "C2/c", "property": "point defect", "of": {"defect": "Nb on Mo's site"}, "method": {"name": "HSE06 supercell at one k-point, with the atoms held where r²SCAN left them after a search in PBEsol, and corrected for its size", "program": "VASP 6.6.1, with our DFT code for the band gap and the permittivities, and pydefect 0.10.1 for the correction", "known_error": "Only two deep acceptors' levels were checked, which were 0.06 and 0.13 eV deeper than measured."}, "notes": ["Charges from +3 to −1 were calculated, in a supercell of 88 atoms whose images lie 10.8 Å apart. There, at one mean-value k-point, away from Γ, VASP relaxed 18 defect structures with PBEsol, and then, with r²SCAN, the best at each charge that the defect held. A relaxation stops, often at its first step in the second functional, once it is predicted to gain under 4 meV more in the first or 8 meV in the second, and that gain is counted. One that runs out of steps may have up to 50 meV left. The size correction (after Kumagai and Oba) uses a static permittivity of 10.8 to 15.3 by axis.", "VASP then ran HSE06 on six of the defect's structures and on the perfect cell, with the atoms held. Those are the states that were stable in r²SCAN or might become so, and the hybrid hasn't tested any other charge. The valence-band top is the perfect cell's highest level, moved by r²SCAN's step from its k-point to the true top, and the gap of 4.4 eV is HSE06's by our DFT code. These values leave out spin–orbit coupling, which hardly changes the ground state's gap.", "Where Nb has a partly filled d or f shell, its levels are less sure, since its structures and spins are r²SCAN's, and a hybrid too can misplace such a shell.", "This Nb has no valence electron left to give once the defect's charge is −1, so at +1 the further holes are on the host's atoms, some of which may have formed a new bond. Only the nearest neighbours are listed, so longer bonds may be left out.", "In such a compound of Mo, HSE06's gap may be too wide as well as too narrow, and the levels' depths err with it.", "The remaining notes are on the crystal's structure and ground state.", "In a wide-gap oxide of Ti, V, Nb, Ta, Mo or W, the gap in r²SCAN is typically 0 to 15% below the measured edge of absorption, by our tests."], "caution": "Some of these results are doubtful; see the notes after them.", "values": {"host_band_gap_eV": 4.38, "stable_charges": [2, 1, -1], "transition_levels": [{"charges": "+2/+1", "above_valence_band_eV": 1.08, "below_conduction_band_eV": 3.29}, {"charges": "+1/-1", "above_valence_band_eV": 1.51, "below_conduction_band_eV": 2.87}]}, "structure": {"cell": {"a": 11.453, "b": 7.882, "c": 7.444, "beta": 122.28}, "sites": [["Hf", "4e", 0, 0.0192, 0.25], ["Mo", "8f", 0.2179, 0.278, 0.7577], ["O", "8f", 0.0931, 0.1127, 0.58], ["O", "8f", 0.1333, 0.4629, 0.6639], ["O", "8f", 0.1451, 0.2034, 0.2873], ["O", "8f", 0.1534, 0.1644, 0.9381]], "relaxed_in": "r²SCAN", "starting_structure": "a calculated one from the Materials Project"}, "ground_state": {"method": "r²SCAN", "program": "our DFT code", "energy_above_hull_meV_per_atom": 0, "magnetic_order": "none"}, "notes_on_the_results": {"notes": ["As the Fermi level rises through the gap, the defect's charge goes from +2 to +1, then −1. (+2/+1) lies 1.08 eV above the valence-band top and 3.29 eV below the conduction-band bottom. (+1/−1) lies 1.51 eV above the valence-band top and 2.87 eV below the conduction-band bottom. It takes more than one electron at once (negative U), and there the charge 0 lies 0.36 eV higher.", "Counting from the valence-band top, the study from r²SCAN's energies, in the same gap, has (+2/+1) at 1.07 eV; (+1/−1) at 1.43 eV.", "At a charge of −1, it has 5 O at 1.78 to 2.16 Å, where Mo had 5 O at 1.68 to 2.05 Å. At a charge of +1, it has 6 O at 1.89 to 2.04 Å, where Mo had 5 O at 1.68 to 2.05 Å, and lies 0.7 Å off the site, and one O atom has moved 1.4 Å off its site. At a charge of +2, with one unpaired electron and 87% of the atoms' spin on two O, it has 6 O at 1.86 to 2.11 Å, where Mo had 5 O at 1.68 to 2.05 Å, and lies 0.9 Å off the site, and one O atom has moved 1.5 Å off its site.", "At a charge of 0, HSE06 leaves a force of 1.5 eV/Å, net of any in the perfect cell, on an atom of a localised state that misses being stable by 0.36 eV, so that state might gain up to some tenths of an eV by relaxing.", "Another form of this crystal is 3 meV per atom lower, so this one may be unstable to a distortion that this supercell can't hold."]}, "run_times": {"this_property": ["Our DFT code, r²SCAN single point (22 atoms, 36 k-points): 14 s on 4 vCPUs (AMD EPYC).", "Our DFT code, HSE06 single point with band energies (22 atoms, 3×3×3 k-mesh, bands at 3 k-points): 88 s on 16 vCPUs (AMD EPYC).", "Our DFT code, r²SCAN single point with band energies (22 atoms, 75 k-points, bands at 4 k-points): 17 s on 4 vCPUs (AMD EPYC).", "Our DFT code, r²SCAN DFPT Γ-point phonons, permittivity and Born charges with their ground state (22 atoms, 36 k-points, further k-points of its own for the field's response): 57 s on 16 vCPUs (AMD EPYC).", "pydefect, finite-size charge corrections, 32 runs: 2 to 8 s each on 4 vCPUs, summing to 1.8 min.", "Its runs, timed or not, include those on the perfect crystal, and the semilocal search for the defect's structures."]}}